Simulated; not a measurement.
{"formula": "EuRh2Ge2", "space_group": "I4/mmm", "property": "plasma frequency and Fermi velocity", "method": {"name": "r²SCAN", "program": "The DFT code and BoltzTraP2 26.3.1", "known_error": "In our tests on 28 metals, its plasma frequencies missed the measured ones by 13% in the median and were mostly too high, most of all in the magnets Fe and FeSn, at 1.7 and 2.6 times the measured."}, "notes": ["BoltzTraP2 interpolated the bands from 210 irreducible k-points. The sums over the Fermi surface are at 300 K, without spin–orbit coupling. The plasma frequency is Drude's, unscreened. All electrons are taken to have one mean free path λ, which isn't calculated. Correlations that make electrons heavier are left out.", "These are the figures of the magnetic order that is given, and can change much with that order.", "The remaining notes are on the crystal's structure and ground state.", "r²SCAN puts Eu's filled 4f levels too high, which narrows the gap of a compound of divalent Eu or closes it, and its volume can be 5% too small.", "r²SCAN can choose the wrong magnetic order in a metal."], "caution": "The crystal's structure or ground state is in some doubt; see the notes after the results.", "structure": {"cell": {"a": 4.163, "c": 10.589}, "sites": [["Eu", "2a", 0, 0, 0], ["Rh", "4d", 0, 0.5, 0.25], ["Ge", "4e", 0, 0, 0.3715]], "relaxed_in": "r²SCAN", "starting_structure": "a calculated one from the Materials Project"}, "values": {"plasma_frequency_eV": 3.81, "rms_fermi_velocity_1e5_m_per_s": 4.67, "resistivity_times_mean_free_path_1e-16_ohm_m2": 17.2, "lowest_plasma_frequency_eV": 3.3, "highest_plasma_frequency_eV": 4.67, "resistivity_times_mean_free_path_along_best_axis_1e-16_ohm_m2": 12.5, "resistivity_times_mean_free_path_along_worst_axis_1e-16_ohm_m2": 21.1, "spin_polarisation_of_current_percent": -15}, "ground_state": {"method": "r²SCAN", "program": "dft", "energy_above_hull_meV_per_atom": 0, "magnetic_order": "ferromagnetic", "kind_of_order_is_decided_in_this_method": false}, "notes_on_the_results": {"notes": ["The plasma frequency is 3.30 eV in the ab plane and 4.67 along c, with a root mean square of 3.81.", "The resistivity times λ is 21.1 × 10⁻¹⁶ Ω m² in the ab plane and 12.5 along c, with a harmonic mean of 17.2.", "The mean plasma frequency is 2.48 eV for the majority spin and 2.89 eV for the minority spin, which add in squares. In these sums the two spins have 0.33 and 0.14 states per eV and atom, with root-mean-square velocities of 3.62 and 6.53 × 10⁵ m/s. With one relaxation time, the current's spin polarisation is 15%, in favour of the minority spin.", "The remaining notes are on the crystal's structure and ground state.", "The magnetic order is undecided, since the lowest states are too close to rank with confidence."]}, "run_times": {"this_property": ["r²SCAN single point with band energies (5 atoms, 972 k-points, bands at 89 k-points, spin-polarised): 24 s on 4 vCPUs (AMD EPYC).", "r²SCAN single point with band energies, 2 runs (5 atoms, 972 k-points, spin-polarised): 12 s (bands at 210 k-points) and 13 s (bands at 320 k-points) on 16 vCPUs (AMD EPYC).", "BoltzTraP2, band interpolation and Boltzmann transport, 2 runs (5 atoms, 14 bands): 14 s (89 irreducible k-points) and 22 s (210 irreducible k-points) on 4 vCPUs (Intel Xeon).", "Together these used 11 vCPU-minutes."]}}